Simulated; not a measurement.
{"formula": "CaAl2O4", "space_group": "P2_1/m", "property": "point defect", "of": {"defect": "N on O's site", "site": ["O", "2e", 0.1433, 0.25, 0.0746]}, "method": {"name": "r²SCAN supercell at one k-point, searched from several starting structures in PBEsol, relaxed in VASP, given its energies by single points in our DFT code, corrected for its size, and set against HSE06's band edges", "program": "VASP 6.6.1 for the supercells' structures, with our DFT code for their energies, our DFT code for the band edges and the permittivity, and pydefect 0.10.1 for the correction", "known_error": "Twenty-four acceptors' levels were 0.26 eV from measured ones on average, and mostly too deep; formation energies were 0.5 eV off for Schottky and Frenkel pairs, nearly all in halides, and a like calculation of neutral oxygen vacancies was 0.8 eV off. All those tests but the oxygen vacancies' had VASP's energies for the supercells, and not our DFT code's. The cells weren't relaxed again in our DFT code, which would usually change the energies only slightly. A capture's relaxation and emission peak are more sensitive to that."}, "notes": ["The remaining notes are on the crystal's structure and ground state.", "The gap in r²SCAN is typically 20 to 30% too narrow, by our tests."], "values": {"host_band_gap_eV": 6.88, "stable_charges": null, "transition_levels": [{"charges": "+3/+1", "above_valence_band_eV": null, "below_conduction_band_eV": null}, {"charges": "+1/0", "above_valence_band_eV": null, "below_conduction_band_eV": null}, {"charges": "0/-1", "above_valence_band_eV": 2.4, "below_conduction_band_eV": 4.48}], "formation_energy_with_fermi_level_at_valence_band_top_eV": {"+3": null, "+2": null, "+1": null, "0": 2.71, "-1": 5.11}, "formation_energy_with_fermi_level_in_mid_gap_eV": 1.67, "growth_for_these_energies": {"favours_the_defect": "most", "chemical_potentials_from_elements_at_0_K_eV": {"N": -1.03, "O": -4.11}, "in_equilibrium_with": ["N₂ gas at 1000 K and 1 bar", "solid Ca₅Al₆O₁₄ from the Materials Project", "solid AlN from the Materials Project"]}, "unpaired_electrons": {"+3": null, "+1": null, "0": 1, "-1": 0}, "capture_of_a_carrier": {"charge_before": 0, "captures": "electron", "zero_phonon_line_eV": 4.48, "relaxation_energy_eV": null, "mean_phonon_energy_meV": null, "huang_rhys_factor": null, "classical_barrier_to_nonradiative_capture_eV": null, "emission_peak_if_radiative_eV": null, "emission_width_at_300_K_eV": null}}, "structure": {"cell": {"a": 5.559, "b": 3.762, "c": 7.052, "beta": 101.4}, "sites": [["Ca", "2e", 0.2312, 0.25, 0.4282], ["Al", "2e", 0.3464, 0.25, 0.8712], ["Al", "2e", 0.8442, 0.25, 0.8877], ["O", "2e", 0.0424, 0.25, 0.6969], ["O", "2e", 0.1433, 0.25, 0.0746], ["O", "2e", 0.5568, 0.25, 0.6934], ["O", "2e", 0.6421, 0.25, 0.0715]], "relaxed_in": "r²SCAN", "starting_structure": "a calculated one from the Materials Project"}, "ground_state": {"method": "r²SCAN", "program": "our DFT code", "energy_above_hull_meV_per_atom": 0, "magnetic_order": "none"}, "notes_on_the_results": {"notes": ["Charges from +3 to −1 were calculated, in a supercell of 112 atoms whose images lie 11.0 Å apart. There, at one mean-value k-point, away from Γ, VASP relaxed 17 defect structures with PBEsol, and then, with r²SCAN, the best at each charge that the defect held. A relaxation stops, often at its first step in the second functional, once it is predicted to gain under 4 meV more in the first or 8 meV in the second, and that gain is counted. One that runs out of steps may have up to 50 meV left. The size correction (after Kumagai and Oba) uses a static permittivity of 8.9 to 10.4 by axis. Of three sites it is on the one that is lowest at a charge of −1, by 0.25 and 0.37 eV in PBEsol. Its other charges were started only there, and on another site its levels may differ. Of the four sites that O has, only three were calculated.", "Aligned by the mean electrostatic potential, HSE06's valence-band top lies 0.81 eV below r²SCAN's, and its conduction-band bottom 0.36 eV above r²SCAN's, whose gap is 5.71 eV with the supercell's settings. Unless it is said below, a deep level stays put while those edges move, so its depth changes by that edge's shift.", "The formation energies and levels are from single points in our DFT code with r²SCAN, at the same k-point, on the structures that VASP relaxed: the perfect cell's and the defect's at charges of +3, +2, +1, 0 and −1. The elements' energies are our DFT code's too, as the chemical potentials are. The structures, the spins, the orbitals that decide which states count and the relaxation that follows a capture are VASP's. So are r²SCAN's own gap and band edges above, and the energy by which the perfect crystal traps a carrier, which therefore compares only roughly with the energies here.", "A charge between +3 and +1 may be stable too.", "At a charge of −1, it has 4 Al at 1.86 to 1.93 Å and 1 Ca at 2.36 Å, where O had 4 Al at 1.90 to 1.99 Å and 1 Ca at 2.44 Å. At a charge of 0, with one unpaired electron and 68% of the atoms' spin on one N, it has 4 Al at 1.91 to 2.14 Å and 1 Ca at 2.38 Å, where O had 4 Al at 1.90 to 1.99 Å and 1 Ca at 2.44 Å. At a charge of +1, with two unpaired electrons and 59% of the atoms' spin on one N, it has 4 Al at 1.94 to 2.20 Å and 1 Ca at 2.44 Å, where O had 4 Al at 1.90 to 1.99 Å and 1 Ca at 2.44 Å. At a charge of +3, it has 2 O at 1.44 to 1.49 Å and 2 Al at 1.79 to 2.11 Å, where O had 4 Al at 1.90 to 1.99 Å and 1 Ca at 2.44 Å, and lies 1.4 Å off the site.", "At a charge of 0 the defect can capture an electron from the conduction-band bottom, which frees 4.48 eV. The energy that the atoms then give to phonons is too sensitive to the small forces that were left on the initial structure, so it isn't given, and nor is what follows from it. Any error in HSE06's gap passes into these energies. The electron is taken from its band's edge, though by this method it first traps itself in this crystal, by 0.47 eV, which would lower the zero-phonon line by as much.", "N₂ and O₂ are taken as no richer than at 1000 K and 1 bar, and all else is at 0 K. With the Fermi level less than 1.78 eV below the conduction-band bottom its energy is below zero, so it would form until it had pushed the Fermi level back.", "The size correction reaches 1.7 eV, so the energy at a charge of +3 is less sure. By this method, the last hole at a charge of +3 is bound hardly more deeply, if at all, than one that traps itself in the perfect crystal, which gains 0.69 eV with its self-interaction avoided. So it may belong or pass to the host, and that charge may not be stable. Each charge's spin was chosen in PBEsol, at a k-point that splits degenerate levels, so a higher one may be the true one. Only the nearest neighbours are listed, so longer bonds may be left out. HSE06 often makes so wide a gap too narrow, by a few tenths of an eV or, in the widest, by over 2 eV, so levels may lie further from one edge or both than is given, and one just inside the true gap may be missed. The edges' error also passes into the formation energies of charged states, and of those with a shallow or localised carrier.", "With two or more holes, this defect may have a lower structure than the search found, since the atoms around it can then bond or move in more ways than were tried. So the values that this is likeliest to change aren't given, and the others are for the structures that were found."]}, "run_times": {"this_property": ["Our DFT code, r²SCAN single point, 7 runs: from 4 s (14 atoms, 60 k-points) to 83 s (112 atoms, 1 k-point, spin-polarised, charged cell) on 4 vCPUs, summing to 6.0 min.", "Our DFT code, HSE06 single point with band energies (14 atoms, 36 k-points, bands at 4 k-points): 27 s on 16 vCPUs (AMD EPYC).", "Our DFT code, r²SCAN single point with band energies (14 atoms, 128 k-points, bands at 4 k-points): 10 s on 4 vCPUs (AMD EPYC).", "Our DFT code, r²SCAN DFPT Γ-point phonons, permittivity and Born charges with their ground state (14 atoms, 60 k-points, further k-points of its own for the field's response): 17 s on 16 vCPUs (AMD EPYC).", "pydefect, finite-size charge corrections, 21 runs: 1 to 3 s each on 4 vCPUs, summing to 44 s.", "Its runs, timed or not, include those on the perfect crystal, and any on an element, but not those behind its hull of competing phases."]}}